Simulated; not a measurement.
{"material": "amorphous SiO₂/largely crystalline HfO₂ with an oxide layer of Po, at 3.6×10¹⁴ cations/cm²", "family": "thinner and thicker dipole layers between amorphous silica and largely crystalline hafnia", "design": {"dopant": "Po", "codopant": null, "share": 50, "cations": 4}, "added_cations_1e14_per_cm2": {"Po": 3.63}, "method": "Learned potentials made this structure. NEP89 quenched the two films, and PET-MAD relaxed them, and then, with every mass set to 25 u, melted the middle of the stack at 5000 K, held it at 3200 K for 4.5 ps, cooled it to 1400 K in 9 ps and then to 100 K, and relaxed it. r²SCAN at 500 eV (PAW, Γ point, dipole correction) then relaxed it for up to 12 steps, towards 0.12 eV/Å. Atoms tagged 0 stayed where the potentials put them, and those tagged 2 moved as one body. The undoped stacks' and crystalline oxides' values were calculated beforehand in the DFT code, with the same PAW files. A threshold shift is the vacuum step of a blank, which is the same stack with a layer of HfO₂, less this stack's. The blank's layer has as many cations as this one. What HSE06 adds to the blank is taken from a blank with eight. No cell was tested for whether bonds still join the silica to the hafnia.", "check_against_measurements": "At this dose the method failed its check. With La, Al and Y, mean shifts from the blank were 0.165 V off, where predicting no shift gives 0.166, though the three came out in the measured order. From the stack with no layer, which wasn't the check's zero, they were 0.05 V off. The measured values were interpolated or scaled from other doses, and the other elements and quantities are unchecked at this one. No measured shift was compared for Po.", "limits": "There is no silicon channel, gate metal or fixed charge, and the layer was put at the interface by hand. The potentials have no explicit long-range electrostatics. PET-MAD's energies favour large dipoles more than r²SCAN's do, so it probably exaggerates differences between layers. The slab's free faces can set its gap. The melt's height is fixed by an assumed volume for each oxide, which the added thickness mostly repeats.", "note": "This is one small glass. Its step scatters from glass to glass by 0.6 to 1.2 V, depending on the layer, so only the mean of many is a prediction. A state's shares are as the DFT code divides it among the atoms, and another division would give other shares.", "zero_of_the_shifts": "The blank only adds HfO₂ to HfO₂, which should shift nothing, yet its vacuum step lies 0.21 ± 0.05 V from that of the stack with no layer, for an unknown cause. So the zero of these shifts is unsure by about that much, and those from the blank were mostly more negative than the measured ones.", "threshold_shift_of_all_cells_V": {"mean": -0.795, "standard_error": 0.072, "cells": 125, "mean_from_the_stack_with_no_layer": -0.567}, "r2SCAN": {"vacuum_step_hafnia_less_silica_eV": 0.117, "slab_gap_eV": 3.001, "highest_filled_state_shares": {"O": 0.95, "Si": 0.0, "Hf": 0.05, "Po": 0.0}, "lowest_empty_state_shares": {"O": 0.45, "Si": 0.02, "Hf": 0.05, "Po": 0.48}, "threshold_shift_V": -1.777, "largest_force_left_eV_per_angstrom": 0.095, "dopants": {"Po": {"effective_coordination_number": 3.33, "oxygen_bond_angstrom": 2.025, "share_of_its_oxygens_on_Si": 0.54, "share_of_its_oxygens_on_Hf": 0.38}}, "Si_O_Si_bridges": 43, "oxygens_on_one_Si": 10, "O_O_bonds": 0}, "structure_from_the_learned_potentials": {"cell_angstrom": [10.5, 10.5, 28.0], "elements": "O Si O O O O Si O O O Si O O O Si O O Si O Si O Si O O O Si O Si Si O Si Si O O O O Si O O O O O Si O O O O O Si Si Si Si O O O O O O O O Si O O Si Si Si O O Si O Si O O Hf O Hf Hf Hf Hf O Hf O Hf Hf O O Hf O Hf O Hf O Hf O O Hf O O O Hf O Hf O O O O O O O O O O Hf O O O O O O O O O O O Hf Hf Hf O Hf O O Hf O O O O Hf O Hf O Hf O O O O O Po Po O O Po O O O Po O", "tags": "010100001001101001000101011101000010001111011110110101011011111010010011112211221221121212112222111112212221122121222111122212211112121112222121111111111111", "positions_angstrom": [[2.121, 7.28, 5.135], [5.822, 8.082, 9.715], [10.264, 1.556, 7.87], [2.111, 4.363, 16.772], [2.691, 8.242, 7.624], [8.355, 8.876, 6.69], [4.831, 10.38, 6.019], [0.05, 10.174, 5.909], [9.221, 5.168, 14.656], [6.27, 8.581, 8.257], [0.687, 0.964, 6.646], [8.034, 2.805, 15.568], [1.608, 2.404, 9.646], [10.127, 7.461, 5.506], [2.854, 7.633, 10.774], [0.096, 8.623, 7.922], [5.405, 4.219, 6.285], [5.916, 5.333, 9.973], [1.073, 3.748, 7.475], [0.381, 2.865, 8.629], [3.674, 9.359, 5.44], [9.921, 3.791, 11.262], [3.021, 3.514, 5.612], [0.186, 7.256, 13.17], [0.8, 4.905, 5.151], [7.038, 2.956, 11.252], [8.454, 3.497, 11.877], [7.209, 9.399, 14.201], [0.868, 6.426, 5.719], [6.81, 3.986, 10.002], [1.425, 3.586, 5.9], [3.498, 0.993, 8.241], [4.831, 1.484, 5.545], [4.603, 10.494, 7.611], [6.146, 9.365, 10.58], [6.742, 6.724, 6.528], [9.913, 8.779, 6.46], [4.023, 2.496, 7.843], [3.537, 0.559, 9.789], [3.101, 3.314, 11.66], [8.38, 8.25, 14.368], [0.049, 5.236, 11.654], [6.857, 8.356, 6.772], [4.811, 5.188, 11.154], [5.81, 2.019, 17.022], [9.852, 3.626, 9.63], [6.679, 6.767, 10.24], [1.055, 6.288, 7.337], [4.452, 4.009, 12.239], [1.102, 6.029, 12.68], [1.317, 7.613, 8.227], [9.295, 3.759, 15.535], [0.813, 2.128, 5.496], [2.488, 6.539, 11.937], [2.126, 0.716, 7.389], [2.936, 9.054, 11.544], [2.215, 0.934, 11.931], [6.137, 9.443, 5.776], [7.042, 1.385, 10.86], [1.576, 7.442, 9.796], [3.439, 0.073, 11.329], [0.458, 2.745, 11.926], [5.79, 3.091, 12.268], [5.452, 5.758, 6.898], [6.361, 0.087, 11.587], [3.242, 7.932, 6.107], [4.287, 6.706, 6.291], [4.262, 7.606, 9.957], [4.372, 2.923, 6.3], [5.309, 5.519, 8.505], [1.869, 2.355, 11.254], [1.548, 5.148, 13.945], [4.041, 6.701, 15.583], [7.801, 6.01, 17.681], [2.6, 3.478, 20.844], [4.351, 4.892, 21.33], [4.6, 6.112, 17.518], [9.591, 3.193, 18.75], [4.35, 10.14, 21.343], [6.105, 6.004, 21.049], [6.216, 8.683, 18.749], [9.599, 3.475, 20.848], [0.85, 4.89, 21.33], [2.636, 8.352, 18.826], [2.654, 6.634, 17.742], [2.6, 0.752, 21.047], [9.49, 8.608, 18.725], [4.349, 8.766, 22.815], [0.69, 0.599, 17.421], [7.846, 3.517, 22.802], [4.39, 0.67, 17.615], [4.227, 4.635, 19.036], [9.601, 2.224, 22.432], [2.6, 8.726, 20.86], [4.347, 3.52, 22.801], [0.851, 10.138, 21.343], [0.177, 3.034, 14.997], [7.825, 7.363, 19.147], [0.97, 9.895, 19.07], [0.731, 6.09, 17.475], [4.18, 4.578, 13.707], [7.852, 4.89, 21.333], [0.85, 6.324, 22.861], [7.859, 9.856, 19.318], [4.351, 1.081, 22.86], [6.097, 3.48, 20.846], [6.098, 8.728, 20.86], [0.825, 4.656, 19.09], [3.008, 9.418, 17.032], [0.851, 1.08, 22.862], [0.853, 3.519, 22.8], [9.734, 1.913, 17.16], [2.601, 7.471, 22.439], [4.272, 2.115, 19.03], [7.856, 6.324, 22.863], [9.6, 0.747, 21.052], [6.102, 0.753, 21.049], [0.742, 7.433, 18.987], [7.783, 2.18, 18.714], [6.113, 10.1, 17.345], [9.438, 9.992, 17.294], [9.602, 6.002, 21.045], [9.598, 8.724, 20.858], [4.35, 6.326, 22.859], [6.036, 3.257, 18.656], [7.849, 10.138, 21.345], [6.101, 2.228, 22.43], [9.437, 7.079, 17.256], [2.528, 3.218, 18.668], [2.604, 1.726, 17.066], [7.939, 4.656, 19.205], [2.601, 2.229, 22.429], [4.274, 9.923, 19.225], [2.599, 6.005, 21.045], [1.043, 10.419, 15.479], [4.53, 7.451, 19.03], [7.776, 1.088, 16.827], [7.851, 1.079, 22.865], [9.602, 7.471, 22.439], [0.851, 8.766, 22.815], [6.102, 7.473, 22.441], [6.273, 7.271, 17.183], [7.846, 8.764, 22.816], [9.538, 4.51, 17.041], [0.872, 2.102, 18.99], [7.534, 0.094, 15.16], [4.959, 6.792, 13.83], [8.592, 6.546, 13.327], [5.728, 8.723, 14.294], [4.826, 0.397, 12.088], [2.156, 3.479, 14.954], [1.032, 7.45, 15.918], [6.724, 5.94, 14.216], [7.359, 10.042, 12.697], [2.188, 8.826, 15.19], [6.149, 4.738, 17.287]]}, "structure_after_r2SCAN": {"cell_angstrom": [10.5, 10.5, 28.0], "elements": "O Si O O O O Si O O O Si O O O Si O O Si O Si O Si O O O Si O Si Si O Si Si O O O O Si O O O O O Si O O O O O Si Si Si Si O O O O O O O O Si O O Si Si Si O O Si O Si O O Hf O Hf Hf Hf Hf O Hf O Hf Hf O O Hf O Hf O Hf O Hf O O Hf O O O Hf O Hf O O O O O O O O O O Hf O O O O O O O O O O O Hf Hf Hf O Hf O O Hf O O O O Hf O Hf O Hf O O O O O Po Po O O Po O O O Po O", "tags": "010100001001101001000101011101000010001111011110110101011011111010010011112211221221121212112222111112212221122121222111122212211112121112222121111111111111", "positions_angstrom": [[2.121, 7.28, 5.135], [5.856, 8.187, 9.761], [10.264, 1.556, 7.87], [1.803, 5.038, 16.912], [2.691, 8.242, 7.624], [8.355, 8.876, 6.69], [4.831, 10.38, 6.019], [0.05, 10.174, 5.909], [9.084, 5.603, 14.652], [6.27, 8.581, 8.257], [0.687, 0.964, 6.646], [7.735, 3.353, 15.623], [1.604, 2.445, 9.667], [10.127, 7.461, 5.506], [2.827, 7.753, 10.81], [0.096, 8.623, 7.922], [5.405, 4.219, 6.285], [5.913, 5.421, 9.985], [1.073, 3.748, 7.475], [0.381, 2.865, 8.629], [3.674, 9.359, 5.44], [9.916, 3.946, 11.264], [3.021, 3.514, 5.612], [0.042, 7.556, 13.067], [0.8, 4.905, 5.151], [7.021, 3.087, 11.328], [8.464, 3.599, 11.892], [7.031, 9.747, 14.4], [0.868, 6.426, 5.719], [6.803, 4.08, 10.047], [1.425, 3.586, 5.9], [3.498, 0.993, 8.241], [4.831, 1.484, 5.545], [4.603, 10.494, 7.611], [6.317, 9.448, 10.613], [6.742, 6.724, 6.528], [9.913, 8.779, 6.46], [4.023, 2.496, 7.843], [3.509, 0.574, 9.779], [3.14, 3.461, 11.648], [8.226, 8.604, 14.627], [-0.046, 5.433, 11.626], [6.857, 8.356, 6.772], [4.795, 5.351, 11.145], [5.467, 2.708, 17.127], [9.874, 3.673, 9.63], [6.691, 6.846, 10.227], [1.055, 6.288, 7.337], [4.435, 4.226, 12.285], [0.946, 6.283, 12.677], [1.317, 7.613, 8.227], [9.017, 4.29, 15.675], [0.813, 2.128, 5.496], [2.395, 6.695, 11.966], [2.126, 0.716, 7.389], [2.83, 9.183, 11.565], [2.226, 1.095, 11.957], [6.137, 9.443, 5.776], [7.005, 1.52, 10.914], [1.594, 7.498, 9.786], [3.389, 0.175, 11.338], [0.502, 2.967, 11.959], [5.776, 3.289, 12.338], [5.452, 5.758, 6.898], [6.366, 0.198, 11.63], [3.242, 7.932, 6.107], [4.287, 6.706, 6.291], [4.278, 7.787, 10.044], [4.372, 2.923, 6.3], [5.309, 5.519, 8.505], [1.889, 2.522, 11.28], [1.386, 5.458, 13.972], [3.821, 7.0, 15.636], [7.463, 6.706, 17.817], [2.259, 4.23, 20.972], [4.009, 5.645, 21.458], [4.269, 6.796, 17.662], [9.21, 3.878, 18.894], [4.009, 10.892, 21.471], [5.763, 6.757, 21.178], [5.88, 9.386, 18.889], [9.258, 4.227, 20.976], [0.509, 5.642, 21.458], [2.329, 9.072, 18.967], [2.341, 7.414, 17.77], [2.259, 1.505, 21.175], [9.162, 9.28, 18.87], [4.008, 9.518, 22.943], [0.318, 1.282, 17.539], [7.505, 4.269, 22.931], [4.043, 1.376, 17.741], [3.872, 5.36, 19.16], [9.26, 2.976, 22.56], [2.258, 9.478, 20.988], [4.005, 4.273, 22.929], [0.51, 10.89, 21.471], [-0.069, 3.506, 15.27], [7.483, 8.067, 19.275], [0.662, 10.624, 19.179], [0.44, 6.788, 17.602], [4.117, 4.888, 13.691], [7.511, 5.642, 21.461], [0.508, 7.076, 22.989], [7.527, 10.578, 19.414], [4.01, 1.834, 22.988], [5.756, 4.232, 20.974], [5.756, 9.48, 20.988], [0.492, 5.381, 19.206], [2.724, 10.098, 17.129], [0.51, 1.832, 22.99], [0.512, 4.271, 22.929], [9.314, 2.543, 17.346], [2.259, 8.223, 22.567], [3.92, 2.831, 19.144], [7.514, 7.076, 22.992], [9.259, 1.499, 21.18], [5.761, 1.505, 21.178], [0.446, 8.146, 19.1], [7.403, 2.87, 18.83], [5.746, 10.792, 17.463], [9.154, 10.606, 17.394], [9.26, 6.755, 21.174], [9.257, 9.476, 20.987], [4.009, 7.078, 22.987], [5.689, 3.949, 18.791], [7.508, 10.89, 21.473], [5.759, 2.98, 22.559], [9.129, 7.719, 17.422], [2.177, 3.942, 18.837], [2.267, 2.441, 17.137], [7.616, 5.36, 19.33], [2.26, 2.981, 22.557], [3.928, 10.649, 19.348], [2.258, 6.757, 21.173], [0.783, 11.124, 15.575], [4.192, 8.158, 19.172], [7.39, 1.708, 16.922], [7.509, 1.831, 22.993], [9.261, 8.223, 22.567], [0.509, 9.518, 22.943], [5.761, 8.226, 22.569], [5.934, 7.965, 17.315], [7.504, 9.517, 22.945], [9.181, 5.129, 17.132], [0.53, 2.82, 19.072], [7.25, 0.511, 15.316], [4.767, 7.079, 13.923], [8.444, 7.023, 13.425], [5.571, 9.024, 14.375], [4.805, 0.455, 12.044], [1.874, 3.935, 15.234], [0.664, 8.138, 15.953], [6.564, 6.284, 14.186], [7.288, 10.264, 12.847], [1.871, 9.507, 15.326], [5.825, 5.419, 17.427]]}, "run_times": ["melt and quench of 2 cells with the learned potential PET-MAD, 64 runs (156 atoms): 1,996 to 5,693 s each on 4 vCPUs (AMD EPYC, Intel Xeon).", "r²SCAN relaxation, 128 runs (156 atoms): 351 to 2,498 s each on 16 vCPUs (AMD EPYC, Intel Xeon).", "HSE06 single point, 4 runs (156 atoms): 860 to 1,402 s each on 16 vCPUs (AMD EPYC, Intel Xeon)."]}